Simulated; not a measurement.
{"formula": "Ga3Bi", "space_group": "Pm-3m", "property": "Bader charges", "method": {"name": "r²SCAN, with Bader's analysis of the density", "program": "our DFT code", "known_error": "In our tests on over 100 crystals, our DFT code's and VASP's mean charges of an element differed by 0.01 e in the median, and by about 0.3 e at most, in perchlorates, where our DFT code's match a calculation with all the electrons."}, "notes": ["A Bader charge is not an oxidation state: in a salt it's usually smaller, and in an alloy it also counts how the atoms share the space.", "Our own script averages the atoms' charges, and gives any maximum of the density on a bond between two like atoms of a non-metal or metalloid to those atoms.", "Electrons between the atoms, as in an electride, count as an atom's unless the density has a maximum there.", "The values leave out spin–orbit coupling."], "caution": "The crystal's structure or ground state is in some doubt; see the notes after the results.", "structure": {"cell": {"a": 4.484}, "sites": [["Ga", "3c", 0, 0.5, 0.5], ["Bi", "1a", 0, 0, 0]], "relaxed_in": "r²SCAN", "starting_structure": "a calculated one from the Alexandria database"}, "values": {"mean_charges_e": {"Ga": 0.03, "Bi": -0.08}, "mean_basin_volumes_Å3": {"Ga": 20.7, "Bi": 28.1}}, "ground_state": {"method": "r²SCAN", "program": "our DFT code", "energy_above_hull_meV_per_atom": 257, "magnetic_order": "none"}, "notes_on_the_results": {"notes": ["The remaining notes are on the crystal's structure and ground state.", "Another structure of this formula, one built by analogy with a form of Tl₃Bi, in space group P6_3/mmc, lies 35 meV per atom below the crystal."]}, "run_times": {"this_property": ["Our DFT code, r²SCAN single point with Bader charges (4 atoms, 2,916 k-points): 9 s on 4 vCPUs (AMD EPYC)."]}}